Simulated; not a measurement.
{"film": "amorphous In–Zn oxide (In:Zn = 1:3)", "defect": "one N in place of an O", "series": "N atoms in place of O in amorphous In–Zn oxide (In:Zn = 1:3), from site to site", "method": "Plane-wave PAW DFT in our DFT code, at the one k-point (¼, ¼, ¼) and at the film's own fixed lattice. r²SCAN found the structures, with the middle of a smooth cutoff at 330 eV in the searches and then at 540 eV. HSE06, DD-PBE0 and HISS are single points at those structures, at 510 eV. DD-PBE0 has 1/ε∞ = 0.252 of exact exchange, by the film's calculated ε∞, and HISS is a double range-separated hybrid. An even number of electrons was relaxed without spin, and then tested for a lower magnetic state in r²SCAN, but not in the hybrids. \"HSE06, relaxed\" is no single point, but has each structure converged again in HSE06. At each charge DFT relaxed starting structures about the site. Where a first round of those gave a form of the wanted sort, with an even number of electrons, a learned potential proposed more. The lowest form of that sort was taken, which needn't be the lowest in the cell. Where hops were searched, it then settled, step by step, into any lower minimum that it reaches with its charge kept, either over less than 0.2 eV or, if that minimum is no hop away, by a way no higher than its lowest hop. The film wasn't annealed about it. At −1 it's the ion N³⁻ at the chosen O's site, or within 2.5 Å of it. At 0 that N has one hole, and at +1 it's bonded to a neighbouring O, wherever the two then lie. A lone N with two holes, or one that is bonded to several O, wasn't searched. A single hole counts as trapped if two atoms have at least 0.45 of its spin in r²SCAN, by Hirshfeld's moments. r²SCAN tends to spread a hole, and to distort the film too little about it. It may find none where a hybrid would, and the hybrids' single points may bind one too weakly. That, or a missed form, would make the correlation energy U too low. A formation energy has the Fermi level at the same method's conduction edge, counts N from ½N₂ and O from ½O₂ at rest, and has Kumagai and Oba's correction for a charge's images. A level (q/q′) is the Fermi level at which those charges' lowest forms tie. Unless they say otherwise, levels are counted from the same method's conduction edge in the perfect cell, with its atoms at rest, so a positive one is in the band. The valence edge is that cell's highest filled level, and a level under it means that the holes would rather be in the band. Two charges' forms may lie at different places, and what is calculated from both then includes the energy of that move. The edges are from a 2×2×2 mesh through Γ. Electrons that spread over more than a quarter of the atoms are the band's, and give no value. Atoms' charges and spins, lengths and harmonic wavenumbers are r²SCAN's, the last with all but the defect's own atoms held. A free energy adds the ideal gases, those atoms' modes and an O₂'s spin states, less the chosen O's three modes for each O of the film that those atoms include or replace, and no other change in the film's vibrations or edges. To see whether the glass itself had relaxed, each of r²SCAN's forms was undone and relaxed, which can miss a gain. A form one hop away wasn't, and may include one. It's the end of a hop that was recorded, and others may end lower. In, Ga and Zn count as bonded to O, F or N within 2.65, 2.35 and 2.5 Å, and to Cl within 0.35 more. Two anions are bonded within 2.1 Å, or 2.3 with Cl. A metal's count of O leaves out an added O₂. Its bond to O is broken or made if it passes that length by 0.15 Å on both sides. Coordinates are in Å from the middle of the defect's anions, or from the O that has most of a lone hole, as are a form's distances to the chosen site and to other forms. The film's change leaves out any atom that is added or taken out, with its bonds.", "film's_making": "The film is modelled by 7 cubic, periodic and stoichiometric cells of 153 atoms, with no surface and no hydrogen of their own. A learned potential cooled each from a melt, at 30 K/ps from 1,900 to 700 K, at no pressure. Most compositions were cooled more slowly, but those like this one then tend to crystallise. 3 more of this film's cells were dropped for beginning to crystallise. r²SCAN relaxed the cells to zero pressure, though a cube keeps a shear stress of about 1 GPa, and aged them: it put a vacancy (neutral, and +2) or a proton at each O, or a hydride beside each metal atom, relaxed, undid that and relaxed again, and kept any form that was over 0.04 eV lower with no O–O or metal–metal bond. A wider search can still find lower ones. A sputtered or ALD film isn't made so, and its structure may differ.", "known_errors": "At 30 sites of ten such defects in three compositions, r²SCAN's search was repeated with up to twice the starts and other random shakes. Of their 55 forms, 51 kept their energy within 0.05 eV. The other four differed by 0.3 to 0.5 eV (20 to 35% of r²SCAN's mean gap), two each way, so a search can miss a lower form. In cells four times as large, relaxed again in r²SCAN at the lower cutoff and with no new search, 55 formation energies moved by 0.13 eV, and 39 levels by 0.12 (root mean squares; both about 9% of that gap). Those of charged added O, of two holes and of two trapped electrons moved by up to 0.5. At the same structures, 16 r²SCAN levels differed in VASP by 0.04 eV, and 47 formation energies by 0.08 (root mean squares; 3 and 6% of that gap). From each method's conduction edge, 27 two-electron levels of added O, and of N, F or Cl in an O's place, lay on average 0.60 eV higher in r²SCAN than in the RPA with G₀W₀'s edge, and 0.42 higher in HSE06 (20 and 14% of G₀W₀'s gap). DD-PBE0's and HISS's differed from the RPA's by 2 and 4% of it (root mean squares).", "lab_check": "No energy or level of this defect in an amorphous film was compared with a measurement, so those and their trends with composition are unchecked. In crystals, the enthalpies of making Zn₃N₂, GaN and InN from their metals' oxides and N₂, with O₂ given off, were compared with measured ones, at 298 K and with r²SCAN's harmonic modes. HSE06's were 8% too low (0.39 eV for each N; a root mean square), which misses our bar of 0.2 eV, DD-PBE0's 8%, r²SCAN's 6% and HISS's 3%. HSE06's changes between metals were off by 22% of the measured changes, within our bar of 50%. In crystalline ZnO, the (0/−1) level's depth under the conduction edge was compared with a measured optical threshold. HSE06's was 45% too shallow (0.95 eV), which misses our bar of 0.3 eV, r²SCAN's 72%, DD-PBE0's 30% and HISS's 27%, though a threshold can overstate a level's depth. There HSE06 puts most of the neutral form's hole on N, as is observed. The level's change between oxides is unchecked. HSE06's gap of amorphous InGaZnO₄ is 21% under measured ones, and DD-PBE0's and HISS's are 8 to 9% over.", "cell": {"atoms": "In18 Zn54 O81", "side_Å": 12.35, "film's_density_g/cm³": 6.03}, "site": "cell 1, site 89 (InZn3), an O that was chosen at random, apart from its cell's others", "that_O_in_the_perfect_film": {"its_metals_(and_how_many_O_each_has)": "Zn at 1.93 Å (4 O), Zn at 2.02 Å (4 O), Zn at 2.03 Å (4 O), In at 2.11 Å (5 O)", "Bader_charge_e": -1.28, "electron's_potential_energy_over_the_mean_at_O_eV": -0.46, "atoms_within_3.5_Å_of_it_xyz": "O 0.00 0.00 0.00; Zn 0.92 1.59 0.58; Zn 0.86 -1.19 1.38; Zn -1.68 1.02 -0.49; In 0.08 -1.05 -1.82; O -2.50 0.75 1.26; O -2.57 -0.40 -1.51; O 0.70 0.75 -2.90; O 2.18 -1.51 -1.58; O -0.11 -0.81 3.03; Zn -1.96 -0.81 2.33; O 0.20 -2.99 1.06; O 2.33 2.20 -0.54; O -0.67 3.04 1.04; O 1.58 1.68 2.42; O -1.15 -2.85 -1.56; O 2.69 -1.20 1.81"}, "cell's_gap_eV": {"r²SCAN": 0.95, "HSE06": 2.07, "DD-PBE0": 2.78, "HISS": 2.97, "HSE06, relaxed": 2.12}, "calculated_static_permittivity_in_the_correction": 13.3, "charges": [{"charge": "+1", "starting_structures": "33, of which 2 shared their charge with a band, or had no bond to hold it", "it_is": "N bonded to an O", "bonds": ["O–N at 1.528 Å"], "its_anions": [{"atom": "O", "its_metals_(and_how_many_O_each_has)": "Zn at 2.02 Å (4 O), Zn at 2.04 Å (4 O), Zn at 2.33 Å (5 O)", "Bader_charge_e": -0.9}, {"atom": "N", "its_metals_(and_how_many_O_each_has)": "Zn at 1.97 Å (3 O), Zn at 1.97 Å (3 O), In at 2.12 Å (4 O)", "Bader_charge_e": -0.85}], "from_the_chosen_site_Å": 1.77, "film's_change": {"furthest_move": "Zn by 1.31 Å", "move_over_0.5_Å": "3 Zn, 3 O and 1 In", "bonds_broken": "2 In–O and 2 Zn–O", "bonds_made": "6 Zn–O"}, "atoms_within_3.5_Å_xyz": "O 0.67 -0.08 -0.36; N -0.67 0.08 0.36; Zn -0.42 -0.97 2.01; Zn -0.73 1.91 1.09; In -2.00 -0.27 -1.25; Zn 1.99 -1.37 0.51; Zn 0.92 0.64 -2.23; Zn 2.21 1.59 0.15; O 0.65 2.80 0.01; O -1.03 1.36 -2.35; O 1.42 -1.36 2.49; O 3.32 0.04 0.76; O -1.37 -2.65 1.70; Zn -0.18 3.03 -1.73", "its_own_atoms'_wavenumbers_cm⁻¹": [754, 642, 551, 460, 312, 237], "highest_filled_Kohn–Sham_level,_where_it's_over_the_valence_edge_and_lies_at_the_defect,_from_the_conduction_edge_eV": {"r²SCAN": -0.77, "HSE06": -1.81, "DD-PBE0": -2.52, "HISS": -2.7, "HSE06, relaxed": -1.71}, "formation_energy_eV": {"r²SCAN": 4.83, "HSE06": 5.0, "DD-PBE0": 5.33, "HISS": 5.75, "HSE06, relaxed": 5.01}, "of_which_the_images'_correction_in_r²SCAN_eV": 0.1, "to_add_for_a_free_energy_eV": {"against": "1 bar of N₂ and 0.2 bar of O₂"}}, {"charge": "0", "starting_structures": "8, of which 1 shared their charge with a band, or had no bond to hold it", "its_anions": [{"atom": "N", "its_metals_(and_how_many_O_each_has)": "Zn at 1.92 Å (3 O), Zn at 1.98 Å (3 O), Zn at 1.99 Å (3 O), In at 2.14 Å (4 O)", "Bader_charge_e": -1.2, "spin": 0.63}], "atoms_with_at_least_0.1_of_the_hole's_spin": [{"atom": "N", "its_metals_(and_how_many_O_each_has)": "Zn at 1.92 Å (3 O), Zn at 1.98 Å (3 O), Zn at 1.99 Å (3 O), In at 2.14 Å (4 O)", "Bader_charge_e": -1.2, "spin": 0.63, "is_the_defect's_own_atom": true}], "from_the_chosen_site_Å": 0.03, "film's_change": {"furthest_move": "O by 0.13 Å"}, "atoms_within_3.5_Å_xyz": "N 0.00 0.00 0.00; Zn 0.87 1.60 0.63; Zn 0.83 -1.19 1.35; Zn -1.65 0.97 -0.56; In 0.08 -1.13 -1.82; O -2.44 0.72 1.23; O 0.70 0.71 -2.89; O -2.67 -0.42 -1.50; O 2.18 -1.55 -1.57; O -0.11 -0.84 3.04; Zn -1.97 -0.85 2.34; O 2.29 2.18 -0.51; O 0.17 -3.02 1.07; O 1.57 1.68 2.45; O -0.69 3.13 1.09; O 2.65 -1.32 1.83", "formation_energy_eV": {"r²SCAN": 4.21, "HSE06": 4.4, "DD-PBE0": 4.41, "HISS": 4.52, "HSE06, relaxed": 4.39}}, {"charge": "−1", "starting_structures": "21", "it_is": "a nitride ion", "its_anions": [{"atom": "N", "its_metals_(and_how_many_O_each_has)": "Zn at 1.87 Å (2 O), Zn at 1.94 Å (3 O), Zn at 1.97 Å (3 O), In at 2.08 Å (4 O)", "Bader_charge_e": -1.5}], "from_the_chosen_site_Å": 0.09, "film's_change": {"furthest_move": "Zn by 0.47 Å", "bonds_broken": "1 Zn–O"}, "atoms_within_3.5_Å_xyz": "N 0.00 0.00 0.00; Zn 1.25 1.31 0.46; Zn -1.58 1.00 -0.51; Zn 0.81 -1.19 1.34; In 0.20 -1.00 -1.81; O -2.53 0.91 1.25; Zn -1.89 -0.65 2.28; O -2.72 -0.29 -1.48; O -0.08 -0.76 3.05; O 0.79 0.81 -2.98; O 2.30 -1.47 -1.67; O 0.21 -3.02 1.09; O 1.64 1.74 2.33; O -1.16 -2.80 -1.57; O 2.45 2.30 -0.60; O 2.66 -1.23 1.80", "its_own_atoms'_wavenumbers_cm⁻¹": [669, 587, 460], "highest_filled_Kohn–Sham_level,_where_it's_over_the_valence_edge_and_lies_at_the_defect,_from_the_conduction_edge_eV": {"r²SCAN": -0.36, "HSE06": -1.33, "DD-PBE0": -2.03, "HISS": -2.12, "HSE06, relaxed": -1.37}, "formation_energy_eV": {"r²SCAN": 3.87, "HSE06": 3.66, "DD-PBE0": 3.36, "HISS": 3.42, "HSE06, relaxed": 3.63}, "of_which_the_images'_correction_in_r²SCAN_eV": 0.11, "to_add_for_a_free_energy_eV": {"against": "1 bar of N₂ and 0.2 bar of O₂", "100 °C": -0.05}}], "between_the_charges'_forms_in_r²SCAN_Å": {"+1 and 0": 1.8, "+1 and −1": 1.8, "0 and −1": 0.1}, "levels_from_the_conduction_edge_eV": {"(+1/−1)": {"r²SCAN": -0.48, "HSE06": -0.67, "DD-PBE0": -0.99, "HISS": -1.17, "HSE06, relaxed": -0.69}, "(+1/0)": {"r²SCAN": -0.63, "HSE06": -0.6, "DD-PBE0": -0.92, "HISS": -1.23, "HSE06, relaxed": -0.62}, "(0/−1)": {"r²SCAN": -0.33, "HSE06": -0.74, "DD-PBE0": -1.05, "HISS": -1.11, "HSE06, relaxed": -0.76}}, "those_levels_over_the_valence_edge_eV": {"(+1/−1)": {"r²SCAN": 0.47, "HSE06": 1.4, "DD-PBE0": 1.79, "HISS": 1.8, "HSE06, relaxed": 1.43}, "(+1/0)": {"r²SCAN": 0.32, "HSE06": 1.47, "DD-PBE0": 1.85, "HISS": 1.74, "HSE06, relaxed": 1.5}, "(0/−1)": {"r²SCAN": 0.62, "HSE06": 1.33, "DD-PBE0": 1.73, "HISS": 1.86, "HSE06, relaxed": 1.36}}, "correlation_energy_U,_the_second_electron's_level_less_the_first's_eV": {"r²SCAN": 0.3, "HSE06": -0.14, "DD-PBE0": -0.13, "HISS": 0.12, "HSE06, relaxed": -0.13}, "stablest_of_these_charges_at_the_conduction_edge,_before_any_hop": {"r²SCAN": "−1", "HSE06": "−1", "DD-PBE0": "−1", "HISS": "−1", "HSE06, relaxed": "−1"}, "those_methods_agree_on_it": true, "formation_energy_of_this_site's_bare_vacancy,_before_any_settling_elsewhere,_by_charge_eV": {"+2": {"r²SCAN": 3.22, "HSE06": 3.6, "DD-PBE0": 4.24, "HISS": 4.9, "HSE06, relaxed": 3.64}, "0": {"r²SCAN": 3.46, "HSE06": 3.32, "DD-PBE0": 3.34, "HISS": 3.9}}, "energy_of_filling_it_from_½N₂,_with_electrons_at_the_conduction_edge_eV": {"from charge 0 to −1": {"r²SCAN": 0.41, "HSE06": 0.34, "DD-PBE0": 0.02, "HISS": -0.48}, "from charge +2 to −1": {"r²SCAN": 0.65, "HSE06": 0.06, "DD-PBE0": -0.88, "HISS": -1.48, "HSE06, relaxed": -0.01}}, "note_on_the_runs": "A run of rough relaxations has up to four, with the time of all and the steps of the longest.", "run_times": ["rough r²SCAN relaxations of a search, in our DFT code, 32 runs (153 atoms): 74 to 999 s each on 4 vCPUs (AMD EPYC, Intel Xeon).", "relaxations with a learned potential, and not DFT, 2 runs (153 atoms): 3 to 6 s each on one shared H100.", "r²SCAN relaxation and single point, in our DFT code, 4 runs (153 atoms): 133 to 550 s each on 8 vCPUs (AMD EPYC, Intel Xeon).", "single points in HSE06, DD-PBE0, HISS, with the search for lower states, in our DFT code, 3 runs (153 atoms): 53 to 84 s each on one H100.", "HSE06 relaxation and single point, in our DFT code, 3 runs (153 atoms): 31 to 41 s each on one H100.", "r²SCAN force constants by finite differences, in our DFT code, 3 runs (153 atoms): 203 to 461 s each on 8 vCPUs (AMD EPYC, Intel Xeon).", "the molecule N₂ in each method, with its modes, in our DFT code (2 atoms): 166 s on 8 vCPUs (AMD EPYC).", "the molecule O₂ in each method, in our DFT code (2 atoms): 72 s on one H200.", "rough r²SCAN relaxations of a search, in our DFT code (153 atoms): 41 s on 8 vCPUs (AMD EPYC).", "r²SCAN relaxation and single point, in our DFT code (153 atoms): 15 s on one H200.", "single points in HSE06, DD-PBE0, HISS, with the search for lower states, in our DFT code (153 atoms): 46 s on one H200.", "HSE06 relaxation and single point, in our DFT code (153 atoms): 18 s on one H200.", "single points in r²SCAN, HSE06, DD-PBE0, HISS, with the search for lower states, in our DFT code (153 atoms): 107 s on one H200.", "single points in HSE06, with the search for lower states, in our DFT code (153 atoms): 33 s on one H200."]}